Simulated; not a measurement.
{"formula": "CoRu3Ga4", "space_group": "P4/mmm", "property": "magnetocrystalline anisotropy and orbital moments", "method": {"name": "r²SCAN with spin–orbit coupling, in the projected form, by second variation, summed by tetrahedra", "program": "dft", "known_error": "On 20 ferromagnetic metals in our tests, given their measured structures and orders, it had the measured easy direction for 16 and the anisotropy constant within a factor of two for 10, but another order can reverse its sign. r²SCAN has no unique form for spins that can tilt. On 60 random magnets with small cells, in the DFT code but with smearing, older PAW data and coarser k-meshes, the spin–orbit part in its multicollinear form, which we trust less, differed from the projected form's by a median of 21%, and had the other sign for 6. In the projected form, second variation came within 10% of self-consistent runs for 56 of the 58 of those that had both."}, "notes": ["In the calculated order, spins are opposed in half of the Co–Co pairs at 2.98 Å and in all at 4.21 Å. The real crystal's pattern can be another.", "The anisotropy is for 0 K, and includes the dipolar energy. We haven't tested the orbital moments against measurements.", "An element's sites are numbered as they come in the structure.", "The remaining notes are on the crystal's structure and ground state.", "r²SCAN puts the magnetic metals Cr, Fe and Co too low in energy beside many of their compounds, so one that has been made can seem unstable, most of all where that element is among its competing phases.", "r²SCAN can give a metal moments that are too large, or that the real one lacks, and can choose the wrong order."], "caution": "The crystal's structure or ground state is in some doubt; see the notes after the results.", "values": {"anisotropy_constant_MJ_per_m3": 0.14, "anisotropy_energy_meV_per_magnetic_atom": 0.089, "easy_axis": "a", "hard_axis": "b", "direction_is_clear_of_the_k_point_error": true, "orbital_moments_μB": {"spins along a": {"Co": 0.049, "Ru1": 0.003, "Ru2": 0.008}, "spins along c": {"Co": 0.052, "Ru1": 0.0, "Ru2": 0.003}}}, "structure": {"cell": {"a": 2.976, "c": 11.815}, "sites": [["Co", "1a", 0, 0, 0], ["Ru", "1b", 0, 0, 0.5], ["Ru", "2g", 0, 0, 0.2427], ["Ga", "2h", 0.5, 0.5, 0.1177], ["Ga", "2h", 0.5, 0.5, 0.372]], "relaxed_in": "r²SCAN", "starting_structure": "a calculated one from the Alexandria database"}, "ground_state": {"method": "r²SCAN", "program": "dft", "energy_above_hull_meV_per_atom": 43, "magnetic_order": "antiferromagnetic"}, "notes_on_the_results": {"notes": ["Spin–orbit coupling is added to the collinear state by second variation. In r²SCAN the spin moments within atomic spheres are Co ±0.94, Ru1 ±0.03, Ru2 ±0.06 μB.", "The easiest direction is a. Spins along c cost 0.089 meV per magnetic atom more, and along b, the hardest, 0.156. The barrier between the first two is K = 0.136 MJ/m³, to within about 0.010 from the k-points and how they are summed. The order has less symmetry than the crystal, and this is for the domain whose spins are reversed by the shortest step along b and kept by that along a.", "In meV per magnetic atom, the energy along c less that along a is made of +0.081 from spin–orbit coupling in second variation with smearing, +0.004 from removing the smearing and +0.003 from the dipolar fields between the atoms (without a sample's shape). Half the change in each element's spin–orbit energy is Co +0.092, Ru −0.018, Ga −0.003. That splits what two elements cause together equally between them, and would add up to the first part if second order were exact.", "Orbital moments are means over a site's atoms, projected on orthogonalised (Löwdin) atomic orbitals, in second variation, and positive where parallel to the atom's spin.", "The dipolar part is summed over the spin density of the run without spin–orbit coupling. It leaves out each atom's field on itself, taking an atom to be all the points that lie nearest to it.", "In its projected form, r²SCAN sees the spin density only along the direction that is being tested, so a tilt of the spins away from that direction has no exchange field.", "The finest k-mesh has 1,600 points. The directions' energies are summed on it by tetrahedra, which have no smearing but converge more slowly with the k-mesh. The density, the spin and orbital moments and the elements' shares have a Gaussian smearing of 0.1 eV. The PAW data and the cutoff, of 561 eV, are the defaults of the DFT code.", "The remaining notes are on the crystal's structure and ground state.", "In its magnetic order, a distortion strains the crystal by up to 0.5%, which is averaged out in the structure that is given."]}, "run_times": {"this_property": ["r²SCAN single point (16 atoms, 200 k-points, spin-polarised): 26 s on 8 vCPUs (Intel Xeon).", "NumPy and SciPy, dipolar sum over the spin density: 5 s on 8 vCPUs (Intel Xeon).", "r²SCAN single point with force-theorem magnetic anisotropy, continued from the converged state (16 atoms, 200 k-points, 1,600-point k-mesh for the non-self-consistent bands, spin-polarised): 5.5 min on 8 vCPUs (Intel Xeon).", "Together these used 48 vCPU-minutes."]}}